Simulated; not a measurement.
{"formula": "La5Te5S", "space_group": "C2/m", "property": "relaxed structure and formation energy", "method": {"name": "r²SCAN+rVV10", "program": "dft"}, "notes": ["A learned potential took the relaxation's first steps, and DFT finished it. No distortion of lower symmetry was looked for, except any that an order of spins or orbitals brings, so the crystal may be unstable against one.", "The values with spin–orbit coupling rest on a further run, with no atom moved. All the others leave it out.", "The hull is built from a list of measured and predicted phases of these elements, in the same method. Most of those were relaxed by a learned potential and then loosely by DFT, which in a few left the potential's cell as it was.", "The states at the Fermi level are averaged over about 0.1 eV.", "A label such as La1 counts that element's sites, in the structure's order.", "The formation energy is relative to double hcp La, trigonal Te and orthorhombic S₈.", "Our list of phases has no other structure of this formula, so none was compared."], "values": {"formation_energy_eV_per_atom": -1.915, "energy_above_hull_meV_per_atom": 60, "cohesive_energy_eV_per_atom": 5.26, "band_gap_eV": 0.0, "states_at_fermi_level_per_eV_per_atom": 0.46, "unenhanced_sommerfeld_coefficient_mJ_per_K2_per_mol_of_atoms": 1.07, "density_g_per_cm3": 5.95, "volume_Å3_per_atom": 34.64, "magnetic_order": "none", "formation_energy_with_spin_orbit_eV_per_atom": -1.911, "band_gap_with_spin_orbit_eV": 0.0, "states_at_fermi_level_with_spin_orbit_per_eV_per_atom": 0.46, "dimensions_of_bonding": 3, "is_polar": false, "nearest_neighbours_Å": {"La–S": 2.99, "La–Te": 3.14}, "neighbours": {"La1": "2 S at 3.18 Å and 4 Te (2 at 3.19 and 2 at 3.20 Å) [LaS₂Te₄ octahedron]", "La2 and La3": "1 S at 2.99 Å and 5 Te at 3.14 to 3.32 Å [LaSTe₅ octahedron, angles 85 to 94°]", "Te1": "4 La at 3.14 Å", "Te2": "5 La (3 at 3.19, 1 at 3.20 and 1 at 3.26 Å)", "Te3": "5 La at 3.19 to 3.32 Å", "S": "6 La (4 at 2.99 and 2 at 3.18 Å)"}, "lowest_mixture_of_other_formulas": [{"formula": "La2Te3", "space_group": "Pnma", "share_of_atoms": 0.455, "formation_energy_eV_per_atom": -1.885, "structure_is_by_analogy": true}, {"formula": "LaTe", "space_group": "Fm-3m", "share_of_atoms": 0.364, "formation_energy_eV_per_atom": -1.842, "structure_is_from": "the Materials Project"}, {"formula": "LaS", "space_group": "Fm-3m", "share_of_atoms": 0.182, "formation_energy_eV_per_atom": -2.466, "structure_is_from": "the Materials Project"}], "energy_above_that_mixture_meV_per_atom": 60}, "structure": {"cell": {"a": 14.205, "b": 6.357, "c": 8.905, "beta": 108.64}, "sites": [["La", "2a", 0, 0, 0], ["La", "4i", 0.3435, 0, 0.1589], ["La", "4i", 0.3434, 0, 0.6821], ["Te", "2d", 0, 0.5, 0.5], ["Te", "4i", 0.1624, 0, 0.8226], ["Te", "4i", 0.1709, 0, 0.3368], ["S", "2b", 0, 0.5, 0]], "relaxed_in": "r²SCAN+rVV10", "before_relaxation": {"source": "a calculated one from the Alexandria database", "space_group": "C2/m", "cell": {"a": 14.265, "b": 6.379, "c": 8.94, "beta": 108.72}, "sites": [["La", "2a", 0, 0, 0], ["La", "4i", 0.3438, 0, 0.1584], ["La", "4i", 0.344, 0, 0.6828], ["Te", "2d", 0, 0.5, 0.5], ["Te", "4i", 0.1624, 0, 0.8226], ["Te", "4i", 0.1718, 0, 0.3362], ["S", "2b", 0, 0.5, 0]]}}, "notes_on_the_results": {"notes": ["Through its 4 Te and 2 S, La1 shares edges with 10 La, and corners with 6 La (La–S/Te–La 174 to 180°). Through its 5 Te and 1 S, La2 shares edges with 10 La, and corners with 4 La (La–S/Te–La 173 to 180°). Through its 5 Te and 1 S, La3 shares edges with 9 La, and corners with 6 La (La–S/Te–La 172 to 180°).", "No lower state came from starting with parallel spins. The first, coarse run had moments, which died in the relaxation."], "on_the_method": {"known_error": "On compounds with a large volume per atom in our tests, it missed measured formation enthalpies by 0.06 eV per atom and volumes by 1.7% on average. Its competing phases and elements may have used any of our builds. Put on one zero, their energies agreed within 0.13 meV per atom in nine of ten, but about one magnetic run in fifty ended in another state."}}, "run_times": {"relaxation_and_ground_state": ["The learned potential PET-MAD, first guess at the structure, which DFT may not use (11 atoms): 11 s on 4 vCPUs (AMD EPYC).", "r²SCAN+rVV10 single point (11 atoms, 30 k-points, spin-polarised): 22 s on 4 vCPUs (AMD EPYC).", "r²SCAN+rVV10 single point, 4 runs (11 atoms): from 7 s (100 k-points, light settings) to 18 s (240 k-points) on 16 vCPUs (AMD EPYC), summing to 53 s.", "r²SCAN+rVV10 relaxation, 2 runs (11 atoms, 120 k-points, spin-polarised, 6 steps): 39 to 41 s each on 16 vCPUs (AMD EPYC).", "r²SCAN+rVV10 single point with band energies (11 atoms, 135 k-points, bands at 164 k-points): 19 s on 16 vCPUs (AMD EPYC).", "r²SCAN+rVV10 single point with density of states (11 atoms, 50 k-points, 400-point k-mesh for the density of states): 17 s on 16 vCPUs (AMD EPYC).", "r²SCAN+rVV10+SOC single point with density of states (11 atoms, 50 k-points, 400-point k-mesh for the density of states): 62 s on 16 vCPUs (AMD EPYC).", "Together these used 64 vCPU-minutes."]}}